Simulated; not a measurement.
{"formula": "InAsSe3", "space_group": "Cmc2_1", "property": "surface energy and band edges", "of": {"face": "(0 1 0)", "termination": "Se, with Se at 0.09 Å and As at 1.33 Å beneath it as cut"}, "method": {"name": "r²SCAN+rVV10 on a slab, with HSE06 for the band edges that are marked so", "program": "dft", "known_error": "In our tests on ten faces, ionisation energies were on average 0.4 eV off in HSE06 and 0.8 in r²SCAN, and up to 1.1 and 1.7 too low (MgO), and seven faces' affinities 0.3 and 0.4 eV off on average, and up to 0.9 and 1.2; the surface energy is untested."}, "notes": ["Layers, chains or molecules can stay where the learned potential left them, with forces under the limit, so the outer atoms' moves are unsure.", "The cut breaks no bond between nearest neighbours.", "The slab is bare and stoichiometric. A learned potential (PET-OMat) chose its cut and starting positions, from which r²SCAN+rVV10 relaxed it, with its middle held. A reconstruction may have been missed."], "caution": "The crystal's structure or ground state is in some doubt; see the notes after the results.", "structure": {"cell": {"a": 3.855, "b": 19.414, "c": 6.598}, "sites": [["In", "4a", 0, 0.162, 0], ["As", "4a", 0, 0.3522, 0.0001], ["Se", "4a", 0, 0.0791, 0.3424], ["Se", "4a", 0, 0.2502, 0.6535], ["Se", "4a", 0, 0.4164, 0.3236]], "relaxed_in": "r²SCAN+rVV10", "starting_structure": "a calculated one from the Alexandria database", "slab": {"atoms": 30, "thickness_A": 29.1, "surface_cell": {"a": 3.86, "b": 6.6, "gamma": 90.0}}}, "values": {"surface_energy_J_per_m2": 0.15, "cleavage_energy_meV_per_A2": 18.3, "ionisation_energy_eV": 5.66, "electron_affinity_eV": 4.71, "ionisation_energy_hse06_eV": 5.79, "electron_affinity_hse06_eV": 4.57, "gap_at_face_eV": 0.95, "tensile_surface_stress_averaged_over_directions_N_per_m": 0.1, "outer_atoms_move_out_from_slab_middle_A": {"Se": -0.01}}, "ground_state": {"method": "r²SCAN+rVV10", "program": "dft", "energy_above_hull_meV_per_atom": 4, "magnetic_order": "none"}, "notes_on_the_results": {"notes": ["The remaining notes are on the crystal's structure and ground state.", "The crystal's relaxation moved far from the starting structure.", "At its size, the gap in r²SCAN+rVV10 is typically 20 to 40% too narrow, by our tests, and can be under half the real one."]}, "run_times": {"this_property": ["The learned potential PET-OMat, first guess at the structure, which DFT may not use (10 atoms): 13 s on 4 vCPUs (Intel Xeon).", "The learned potential PET-OMat, screening and relaxations of candidate slabs, 2 runs (at most 128 atoms): 70 s (1 face) and 4.2 min (14 faces) on 16 vCPUs (AMD EPYC).", "r²SCAN+rVV10 relaxation in a fixed cell, 4 runs (cell with vacuum): from 15 s (20 atoms, 15 k-points, 4 steps) to 81 s (60 atoms, 6 k-points, 8 steps) on 16 vCPUs (AMD EPYC), summing to 2.9 min.", "r²SCAN+rVV10 single point, 5 runs: from 19 s (10 atoms, 72 k-points) to 40 s (20 atoms, 24 k-points, cell with vacuum) on 4 vCPUs (AMD EPYC), summing to 2.2 min.", "r²SCAN+rVV10 single point, 3 runs (cell with vacuum): from 21 s (30 atoms, 24 k-points) to 47 s (60 atoms, 8 k-points) on 16 vCPUs (AMD EPYC), summing to 1.7 min.", "r²SCAN+rVV10 single point with band energies, 2 runs (cell with vacuum): 50 s (30 atoms, 24 k-points, bands at 26 k-points) and 2.2 min (60 atoms, 8 k-points, bands at 14 k-points) on 16 vCPUs (AMD EPYC).", "r²SCAN+rVV10 single point with band energies, 2 runs (10 atoms, bands at 1 k-point): 11 s (36 k-points) and 18 s (80 k-points) on 4 vCPUs (AMD EPYC).", "HSE06 single point with band energies (10 atoms, 80 k-points, bands at 6 k-points): 71 s on 16 vCPUs (AMD EPYC).", "HSE06 single point, 2 runs (cell with vacuum): 36 s (20 atoms, 8 k-points) and 66 s (40 atoms, 2 k-points) on 16 vCPUs (AMD EPYC).", "Together these used 4.4 vCPU-hours.", "These runs were for 2 cuts of its faces together."]}}